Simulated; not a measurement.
{"formula": "CaTi2SnO6", "space_group": "Amm2", "property": "effective masses", "method": {"name": "r²SCAN without spin–orbit coupling or phonons, as the bare bands' conductivity masses, averaged over each edge's carriers at 300 K", "program": "The DFT code and BoltzTraP2 26.3.1", "known_error": "In our tests against HSE06 with spin–orbit coupling, r²SCAN's mean masses were 8% off for the electrons of 12 semiconductors and 13% off for the holes of nine, which were mostly too light."}, "notes": ["A carrier's mass is the harmonic mean over directions.", "The distance to the next band is the least at one k-point, among the states within 0.1 eV of the edge.", "Coordinates of k are in the reciprocal axes of the conventional cell.", "The remaining notes are on the crystal's structure and ground state.", "The gap in r²SCAN is typically 20 to 30% too narrow, by our tests."], "values": {"electron_mass_mₑ": 1.5, "electron_masses_by_direction_mₑ": {"along a": 0.99, "along b": 1.1, "along c": 30}, "electron_density_of_states_mass_mₑ": 2.6, "effective_density_of_conduction_states_at_300_K_per_cm3": 1.1e+20, "conduction_bottom_at": "zone-boundary point k = (0, 0, 1)", "distance_to_the_next_conduction_band_eV": 1.03, "hole_mass_mₑ": 1.3, "hole_masses_by_direction_mₑ": {"along c": 0.57, "along b": 2.9, "along a": 3.4}, "hole_density_of_states_mass_mₑ": 2.2, "effective_density_of_valence_states_at_300_K_per_cm3": 8.3e+19, "valence_top_at": "zone-boundary point k = (0, 0, 1)", "distance_to_the_next_valence_band_eV": 1.63}, "structure": {"cell": {"a": 3.711, "b": 7.502, "c": 9.218}, "sites": [["Ca", "2a", 0, 0, 0], ["Ti", "4e", 0.5, 0.2485, 0.281], ["Sn", "2a", 0, 0, 0.4975], ["O", "2b", 0.5, 0, 0.366], ["O", "2b", 0.5, 0, 0.8191], ["O", "4d", 0, 0.2383, 0.3482], ["O", "4e", 0.5, 0.1964, 0.0974]], "relaxed_in": "r²SCAN", "starting_structure": "a calculated one, made by putting other elements into a structure from the Materials Project or the Crystallography Open Database and relaxing it with the learned potential PET-OMat"}, "ground_state": {"method": "r²SCAN", "program": "dft", "energy_above_hull_meV_per_atom": 39, "magnetic_order": "none"}, "run_times": {"this_property": ["r²SCAN single point with band energies, 3 runs (10 atoms, 72 k-points): from 11 s (bands at 1 k-point) to 16 s (bands at 74 k-points) on 4 vCPUs (AMD EPYC), summing to 41 s.", "r²SCAN single point with band energies, 4 runs (10 atoms, 72 k-points): from 10 s (bands at 253 k-points) to 15 s (bands at 190 k-points) on 16 vCPUs (AMD EPYC), summing to 47 s.", "BoltzTraP2, band interpolation and Boltzmann transport (10 atoms, 2 bands, 516 irreducible k-points): 25 s on 4 vCPUs (AMD EPYC).", "Together these used 17 vCPU-minutes."]}}